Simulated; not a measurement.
{"formula": "RbTaV2O8", "space_group": "Pnma", "property": "refractive index and optical absorption", "method": {"name": "r²SCAN by independent particles, moved to HSE06's gap, without excitons, local fields, phonons or spin–orbit coupling", "program": "dft", "known_error": "In our tests on 54 crystals with direct gaps over 1.2 eV, it missed the refractive index measured below the gap by 3% on average, while Abbe numbers were about a quarter too high, and absorption near the edge was often only half the measured."}, "notes": ["The onsets share the error of HSE06's gap. In our tests on 35 oxides of early transition metals to which it gave over 4 eV, HSE06's gap was always wider than the measured one, mostly an edge of absorption, by 1.0 eV on average.", "Coordinates of k are in the reciprocal axes of the conventional cell.", "The remaining notes are on the crystal's structure and ground state.", "In a chromate or an alkali metal's vanadate, the gap in r²SCAN can be too wide, as four were by 15 to 23% in our tests."], "structure": {"cell": {"a": 14.904, "b": 5.595, "c": 9.088}, "sites": [["Rb", "4c", 0.1108, 0.25, 0.0562], ["Ta", "4c", 0.16, 0.25, 0.5033], ["V", "4c", 0.3362, 0.25, 0.2476], ["V", "4c", 0.4388, 0.25, 0.816], ["O", "4c", 0.0386, 0.25, 0.5866], ["O", "4c", 0.282, 0.25, 0.4193], ["O", "4c", 0.4427, 0.25, 0.2739], ["O", "4c", 0.4573, 0.25, 0.6405], ["O", "8d", 0.1241, 0.0035, 0.3601], ["O", "8d", 0.1957, 0.0014, 0.6469]], "relaxed_in": "r²SCAN", "starting_structure": "a calculated one from the Materials Project"}, "values": {"refractive_index_at_long_wavelengths": 1.99, "electronic_permittivity": 3.95, "refractive_index_at_589_nm": 2.05, "refractive_index_at_589_nm_by_polarisation": {"along a": 2.05, "along b": 2.04, "along c": 2.06}, "birefringence_at_long_wavelengths": 0.028, "birefringence_at_589_nm": 0.025, "abbe_number": 21, "onset_of_direct_absorption_at_1_per_μm_eV": 4.45, "onset_above_band_gap_eV": 0.13, "onset_of_direct_absorption_at_10_per_μm_eV": 4.55, "direct_absorption_at_589_nm_per_μm": 0, "efficiency_of_an_ideal_solar_cell_0.5_μm_thick_by_direct_absorption_percent": 0.0}, "ground_state": {"method": "r²SCAN", "program": "dft", "energy_above_hull_meV_per_atom": 0, "magnetic_order": "none"}, "notes_on_the_results": {"notes": ["Every transition is moved up by 1.09 eV, which makes the least direct gap 4.34 eV, as in HSE06. That is also its band gap, to within 0.02 eV.", "The transition across r²SCAN's least direct gap, at a point near k = (0.04, 0.25, 0.08), is forbidden or nearly so: its Kane energy 2|p|²/m is under 0.01 eV. The first transition at that point whose mean Kane energy is 1 eV or more lies 0.92 eV higher.", "Some polarisation reaches 1 per μm at 4.42 eV, and at 4.51 eV all of them do, a spread of 0.09 eV. By axis, it is first reached at 4.51 eV along a, 4.46 eV along b and 4.42 eV along c.", "Up to 11 eV, the mean ε₂, smoothed by 0.1 eV, has peaks of 6.2 at 5.5 eV and 6.0 at 6.4 eV."]}, "run_times": {"this_property": ["HSE06 single point with band energies (48 atoms, 8 k-points, bands at 6 k-points): 84 s on 32 vCPUs (Intel Xeon).", "r²SCAN single point with independent-particle optics (48 atoms, 30 k-points, 407 bands, k·p interpolation between the k-points): 3.5 min on 16 vCPUs (Intel Xeon).", "r²SCAN single point with independent-particle optics (48 atoms, 30 k-points, 1 k-point for the optics, 138 empty bands): 54 s on 16 vCPUs (Intel Xeon).", "Together these used 1.9 vCPU-hours."]}}